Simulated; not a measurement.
{"property": "binding energies and charge levels of a defect pair", "host": "SiGe, ordered as zinc blende (the real alloy is random)", "formula": "SiGe", "space_group": "F-43m", "defect": "B on a site of Si next to an interstitial H", "symbol": "B_Si–H_i", "method": "The defects' values and the gaps are calculated by DFT, and not measured. The main ones are the hybrid HSE06's, with r²SCAN's beside them where those were obtained. The program is the DFT code, a plane-wave PAW code, at 420 eV, with one mean-value k-point in each supercell. In every functional the cell is held at r²SCAN's lattice, and the host's sites and the distances between them are r²SCAN's. At each charge r²SCAN relaxed many starts in the small cell (sites, bonds made or broken, spins and random moves), and the best of those in the main cell. HSE06 then relaxed the best few at the charges that might be stable, with further starts where a carrier might settle on one atom. In the main cell the lowest states' energies add r²SCAN's change from that k-point to a 2×2×2 mesh. Charged cells have Kumagai and Oba's correction (Phys. Rev. B 89, 195205), by our own code, with the static permittivity. Band edges are the perfect crystal's in the same functional, a hybrid's from a coarse mesh plus r²SCAN's change to a fine one, and they aren't shifted to the measured gap. As a check of the size, r²SCAN's lowest structures were relaxed again in the large cell. There is no spin–orbit coupling, dispersion term or vibrational energy. Each run's spin is collinear and fixed. Open shells with no net spin were tried only on dangling bonds in a covalent crystal, or where some moments had turned over by themselves. Holes on separate anions were mostly tried only with parallel spins, so their net spin is undecided.", "known_error": "Against 60 measured levels of pairs, most of them in Si and none a deep one in an oxide, this method's HSE06 missed by 0.09 eV on average and by at most 0.42, so close levels or spins may be in the wrong order, and 14 of the 60 came out metastable or at or beyond a band's edge. Against 18 measured binding energies HSE06 missed by 0.21 eV on average and by at most 0.74, nearly always binding too strongly. Other functionals' values weren't checked against measurements. Levels in wide-gap oxides and nitrides are probably less sure, since they move with the share of exact exchange. The large cell moved about 95% of r²SCAN's levels and bindings by 0.09 eV or less, though it tends to move a layered host's further. Searching 61 defects again, with three times the random moves, found a lower state in HSE06 for 5 of them, by 0.2 to 0.5 eV, and at 7 of 183 stable charges.", "definitions": "The two parts are nearest neighbours of their kinds of site, and an interstitial lies beside its partner or on an atom beside it. A binding energy is the separate parts' energy less the pair's, so it's positive where they attract. At a fixed charge the parts share it in the cheapest way that their counted states allow, which may leave a hole (h⁺) or an electron (e⁻) to the crystal. At a given Fermi level each has its own stable charge, and electrons come and go at that level. A neutral defect is the lowest of its neutral state and its charged ones with their carriers given to the crystal, at the band's edge or self-trapped. Each charge has the lowest sites, shape and spin that were found for it, so a level may join states on unlike sites. Levels are thermodynamic. Stable charges, structures and unlabelled values are HSE06's. A level at or just beyond an edge is of a localised state, and may lie inside the real gap, above all where HSE06's is too narrow. Another functional's values are for the same charges, from its own valence band, and may lie outside its own gap. They're left out where no such state was obtained in it, or its lowest isn't counted. A state isn't counted if a carrier has over 30% of its weight spread on the far half of the atoms, so shallow, hydrogen-like levels are missing, and such a donor or acceptor shows as charged across the gap. Nor is one in which the host breaks down at an extreme charge, by joining its anions with more holes than the parts bring or by further atoms leaving their sites, though most that have a milder charge's shape do count, as do most pairs with v_O at +2. Such states weren't searched in full. A state's energy is its cell's less the perfect cell's, with its electrons exchanged at the valence band's top and no reservoir for its atoms. Its nearest atoms are in Å from its middle. An atom's moment is the spin in its share of the cell, which can be a neighbour's dangling bond's. A small v is a vacancy.", "notes_with_values_in_HSE06_unless_they_name_another_method": ["Some of these results are doubtful; see the notes after them."], "band_gap_eV": {"HSE06": 1.1, "r2SCAN": 0.77}, "binding_energies": {"at_fixed_charge": [{"reaction": "B_Si(-1) + H_i(+1) → B_Si–H_i(0)", "binding_eV": {"HSE06": 0.9, "r2SCAN": 0.91, "r2SCAN_in_the_large_cell": 0.89}}], "by_fermi_level_in_HSE06": [{"fermi_level": "the valence band's top", "reaction": "B_Si(-1) + H_i(+1) → B_Si–H_i(0)", "binding_eV": {"HSE06": 0.9}}, {"fermi_level": "mid-gap", "reaction": "B_Si(-1) + H_i(-1) → B_Si–H_i(0) + 2 e⁻", "binding_eV": {"HSE06": 0.79}}, {"fermi_level": "the conduction band's bottom", "reaction": "B_Si(-1) + H_i(-1) → B_Si–H_i(0) + 2 e⁻", "binding_eV": {"HSE06": -0.3}}], "between_neutral_defects_in_HSE06": {"binding_eV": {"HSE06": 1.7}, "with_their_carriers_in_the_crystal": ["B_Si(-1)"]}}, "stable_charges_in_HSE06": [0], "charge_transition_levels": [], "levels_at_or_just_beyond_an_edge_in_HSE06": [{"transition": "(0/-2)", "above_valence_band_eV": {"HSE06": 1.09, "r2SCAN": 0.89, "r2SCAN_in_the_large_cell": 0.89}, "below_conduction_band_in_HSE06_eV": 0.0}], "parts_alone": {"B_Si": {"stable_charges_in_HSE06": [-1], "charge_transition_levels": []}, "H_i": {"stable_charges_in_HSE06": [1, -1], "charge_transition_levels": [{"transition": "(+1/-1)", "above_valence_band_eV": {"HSE06": 0.49, "r2SCAN": 0.29, "r2SCAN_in_the_large_cell": 0.29}, "below_conduction_band_in_HSE06_eV": 0.6}], "levels_of_metastable_charges_between": [{"transition": "(+1/0)", "above_valence_band_eV": {"HSE06": 0.8, "r2SCAN": 0.55, "r2SCAN_in_the_large_cell": 0.52}, "below_conduction_band_in_HSE06_eV": 0.3}, {"transition": "(0/-1)", "above_valence_band_eV": {"HSE06": 0.19, "r2SCAN": 0.03, "r2SCAN_in_the_large_cell": 0.06}, "below_conduction_band_in_HSE06_eV": 0.91}]}}, "states": [{"method": "HSE06, with r²SCAN's change to the finer mesh in its energy", "charge": 0, "stable_for_fermi_levels_eV": [0.0, 1.09], "net_spin_μB": 0, "structure": "One H lies between the sites, with 1 B at 1.30 Å and 1 Ge at 1.71 Å. One B lies on a 4-fold site of Si, with 1 H at 1.30 Å and 3 Ge at 2.12 Å. Those two atoms are 1.30 Å apart.", "energy_eV": {"HSE06": 465.797}, "of_which_Kumagai_Oba_correction_eV": 0, "nearest_atoms": ["H -0.37 0.37 0.39", "B 0.37 -0.37 -0.39", "Ge -1.37 1.37 1.34", "Ge -1.02 -1.50 -1.52", "Ge 1.50 1.02 -1.52", "Ge 1.50 -1.50 1.00", "Si -2.62 -0.24 2.60", "Si 0.24 2.62 2.60", "Si -2.62 2.62 -0.26"], "next_state_found": {"method": "HSE06", "higher_by_eV": {"HSE06": 0.36}, "net_spin_μB": 0, "structure": "One H lies between the sites, with 1 Si at 1.55 Å and 1 Ge at 1.73 Å. One B lies on a 4-fold site of Si, with 4 Ge at 2.09 to 2.15 Å. Those two atoms are 3.14 Å apart. Of the host's other atoms, these have drawn apart: Ge–Si from 2.40 to 3.26 Å."}}, {"method": "HSE06, with r²SCAN's change to the finer mesh in its energy", "charge": -1, "stable_for_fermi_levels_eV": null, "net_spin_μB": 1, "structure": "One B lies 0.34 Å from a 4-fold site of Si, with 1 H at 1.25 Å and 3 Ge at 2.10 to 2.11 Å. One H lies between the sites, with 1 B at 1.25 Å and 1 Ge at 1.90 Å. Those two atoms are 1.25 Å apart. Its largest moments, in μB, are 0.31 on Ge and 0.10 on B.", "energy_eV": {"HSE06": 466.922}, "of_which_Kumagai_Oba_correction_eV": 0.109}, {"method": "HSE06, with r²SCAN's change to the finer mesh in its energy", "charge": -2, "stable_for_fermi_levels_eV": null, "net_spin_μB": 0, "structure": "One H lies between the sites, with 1 Si at 1.61 Å. One B lies on a 4-fold site of Si, with 4 Ge at 2.12 to 2.14 Å and 1 H at 2.69 Å. Those two atoms are 2.69 Å apart.", "energy_eV": {"HSE06": 467.987}, "of_which_Kumagai_Oba_correction_eV": 0.391}], "search": {"charges_tried": [-4, -3, -2, -1, 0, 1, 2], "r2SCAN_relaxations_in_the_small_cell": 317, "r2SCAN_relaxations_in_the_main_cell": 22, "HSE06_relaxations": 9}, "host_crystal": {"lattice": "relaxed in r²SCAN", "primitive_cell_Å": ["2.7725 -2.7725 0.0000", "-2.7725 0.0000 -2.7724", "2.7725 2.7725 0.0000"], "atoms_Å": ["Ge 2.7725 2.7725 0.0000", "Si 1.3863 -1.3863 -1.3862"], "static_permittivity_in_r2SCAN_xx_yy_zz": [13.0, 13.0, 13.0], "supercells": {"small": {"atoms": 64, "nearest_image_Å": 11.1}, "main": {"atoms": 216, "nearest_image_Å": 16.6, "matrix": [[3, 6, 3], [3, 0, 3], [3, 0, -3]], "k_point": [0.23, -0.23, -0.25]}, "large": {"atoms": 512, "nearest_image_Å": 22.2}}}, "notes_on_the_results": {"notes_with_values_in_HSE06_unless_they_name_another_method": ["B_Si–H_i(0) is metastable: in r²SCAN the same atoms are 0.22 eV lower as another defect, which isn't counted and wasn't itself searched. There: One Ge lies on a 4-fold site of Si, with 1 H at 1.70 Å, 3 Ge at 2.43 Å and 1 B at 3.02 Å. One H lies between the sites, with 1 B at 1.31 Å and 1 Ge at 1.70 Å. One B lies 0.33 Å from a 4-fold site of Ge, with 1 H at 1.31 Å and 3 Si at 2.07 Å.", "B_Si–H_i(-2) is metastable: in r²SCAN the same atoms are 0.13 eV lower as another defect, which isn't counted and wasn't itself searched. There: One Ge lies 0.33 Å from a 4-fold site of Si, with 3 Ge at 2.47 to 2.48 Å and 1 B at 2.99 Å. One B lies 0.92 Å from a 4-fold site of Ge, with 1 H at 1.23 Å and 3 Si at 2.04 Å. One H lies between the sites, with 1 B at 1.23 Å, 3 Si at 2.43 to 2.44 Å and 3 Ge at 2.53 to 2.54 Å.", "B_Si(-1) is metastable: in r²SCAN the same atoms are 0.30 eV lower as another defect, which isn't counted and wasn't itself searched. There: One Ge lies 0.31 Å from a 4-fold site of Si, with 1 B at 2.16 Å and 3 Ge at 2.48 Å. One B lies on a 4-fold site of Ge, with 3 Si at 2.08 Å and 1 Ge at 2.16 Å. Those two atoms are 2.16 Å apart."]}, "run_times": ["search of many r²SCAN relaxations, four at a time, in the small cell, 11 runs (64 to 65 atoms): 430 to 1,588 s each on 16 vCPUs (AMD EPYC).", "r²SCAN relaxation, in the main cell, 23 runs: 5 to 10 s each on one H100.", "HSE06 band edges, in the primitive cell (2 atoms): 12 s on 32 vCPUs (AMD EPYC).", "r²SCAN band edges, in the primitive cell, 2 runs (2 atoms): 7 to 19 s each on 32 vCPUs (AMD EPYC).", "HSE06 relaxation, in the main cell, 10 runs: 10 to 29 s each on one H100.", "r²SCAN single point, in the main cell on 2×2×2 k-points, 11 runs: 7 to 13 s each on one H100.", "r²SCAN single point, in the main cell, 4 runs: 4 to 6 s each on one H100.", "r²SCAN relaxation, in the large cell, 4 runs: 13 to 30 s each on one H100."]}